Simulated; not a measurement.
{"formula": "BaTm2CuO5", "space_group": "Pnma", "property": "the electronic and static permittivities, Born charges and optical vibrations at Γ", "method": {"name": "the dielectric response, starting from the crystal as relaxed in HSEsol", "program": "Our DFT code and perhaps", "run_in": "HSEsol", "as_run": ["Our DFT code calculated the response to a field by perturbation theory in HSEsol, for the relaxed crystal, in its magnetic order and averaged over that order's domains."], "by_quantity": ["birefringence: HSEsol, of the electrons alone, at long wavelengths; in size", "refractive index: HSEsol, of the electrons alone, at long wavelengths"], "in_general": "Perturbation theory gives the electronic permittivity and, except in most magnets, the Born charges. Where it can't take the ground state's functional, another stands in. Harmonic vibrations give the ions' part. Against measurements, r²SCAN's electronic permittivity was typically 5% off (HSE06's 2%), at worst 31% high or 66% low, and the top frequency 3%. Across 120 crystals, r²SCAN's static permittivity was typically 4% off below 20, and 21% above. Our DFT code gives the electrons' response and force constants. A repeat uses VASP. Our own scripts take slopes where runs give only forces or Berry phases, impose symmetry and sum rules, find the modes, and apply Gonze and Lee's formulas.", "caveats": ["Our PAW files hold the 4f electrons of Tm in the core, as those of a trivalent ion, so its 4f moments and levels are left out unless a method treats that shell by name."]}, "values": {"electronic_permittivity": 4.24, "static_permittivity": null, "refractive_index": 2.06, "birefringence": 0.056, "lowest_optical_vibration_at_Γ_in_cm⁻¹": null, "highest_vibration_at_Γ_without_the_longitudinal_shift_in_cm⁻¹": null, "highest_vibration_at_Γ_with_the_longitudinal_shift_in_cm⁻¹": null}, "structure": {"cell": {"a": 11.891, "b": 5.537, "c": 6.971}, "sites": [["Ba", "4c", 0.0959, 0.25, 0.0702], ["Tm", "4c", 0.2118, 0.25, 0.617], ["Tm", "4c", 0.426, 0.25, 0.8977], ["Cu", "4c", 0.3398, 0.25, 0.2866], ["O", "4c", 0.3987, 0.25, 0.5842], ["O", "8d", 0.0676, 0.5051, 0.6633], ["O", "8d", 0.2274, 0.0029, 0.3586]], "relaxed_in": "HSEsol", "starting_structure": "a calculated one from the Materials Project"}, "notes_on_the_results": {"notes": ["Our DFT code calculated the response to a field by perturbation theory in HSEsol, for the relaxed crystal, in its magnetic order and averaged over that order's domains.", "Electronic permittivity ε∞, with the ions held: 4.33 along a, 4.30 along b and 4.10 along c, with a mean of 4.24. Well below the gap and above the vibrations, the mean gives a refractive index of 2.060, and the birefringence is 0.056.", "Born charges in e, as means over directions, with their range over an element's sites: Ba +2.80, Tm +3.64 to +3.93, Cu +1.72, O −2.59 to −2.35.", "The run for the vibrations at Γ was stopped at our time limit, so neither they nor the static permittivity are given."]}, "run_times": {"this_calculation": ["Our DFT code, HSEsol DFPT Γ-point phonons with their ground state, unfinished (72 atoms, 4 k-points, spin-polarised): 10 h on 32 vCPUs (AMD EPYC).", "Our DFT code, HSEsol single point (72 atoms, 6 k-points, spin-polarised): 3.3 h on 16 vCPUs (AMD EPYC).", "Our DFT code, HSEsol DFPT permittivity and Born charges with their ground state (72 atoms, 6 k-points, spin-polarised): 7.9 h on 32 vCPUs (AMD EPYC).", "Together these used 624 vCPU-hours."]}}